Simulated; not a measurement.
{"material": "A free film of α (corundum, R-3c) Al2O3 with (10-10) faces, 12 layers of cations thick, at its crystal's own lattice, with 2 × (H2O taken up) on each face of the cell", "series": ["A free film of α (corundum, R-3c) Al2O3 with (10-10) faces, 12 layers of cations thick, at its crystal's own lattice, with both faces ended alike. What changes is the ending.", "A free film of α (corundum, R-3c) Al2O3 with (10-10) faces, 12 layers of cations thick, at its crystal's own lattice, with n × (H2O taken up) on each face of the cell. What changes is the number n."], "method": "Plane-wave PAW DFT in VASP 6.6.1, with static nuclei and a 600 eV cutoff, on a neutral periodic film of Al48O76H8 with 14 Å of vacuum and a dipole correction. It was cut from the crystal's r²SCAN+rVV10 structure (indexed on a cell of 4.750, 4.750 and 12.963 Å at 90.0°, 90.0° and 120.0°), with a face of 4.750 × 12.963 Å at 90.0°. Energies are on a 2×1 k-mesh that is shifted off Γ. There is no vibrational energy, substrate or electrode. The learned potential PET-MAD, with an electrostatic term of ours, relaxed 1437 arrangements of a face on 3 cuts of the crystal, with the inside held, and then 96 whole films. With its steps, r²SCAN+rVV10 relaxed 6 structures, and this is the lowest that keeps the phase. The others ended +0.09, +0.90, +0.94, +0.99 and +1.21 eV from it. No larger cell was searched, and no other phase unless the film fell into it. Every atom was free, with no symmetry. The other functionals' values are single points on that structure and on its crystal's. By our own marks, a film keeps its phase if at most a twentieth of its middle layers' bonds break, as few are new, and as vectors they lie within 0.35 Å of the crystal's on average. A bond that moves by over 1.2 Å counts as broken.", "known_errors": ["r²SCAN+rVV10's adsorption energies of water, with no vibrations, against 10 heats measured on oxides' powders: 39% off on average (our mark is 25%), and 10 are too large in size; the changes between them are 59% off (mark 50%), and 26 of 33 go the right way. This missed our marks.", "r²SCAN+rVV10's adsorption energies of water and ammonia, with no vibrations, against 6 from thermal desorption off single faces of TiO2 and MgO: 24% off on average (our mark is 25%), and 5 are too large in size; the changes between them are 40% off (mark 50%), and 6 of 6 go the right way. This met our marks.", "r²SCAN+rVV10's surface energies with water, against 7 measured on powders: 62% off on average (our mark is 25%), and 0 are too large in size; the changes between them are 92% off (mark 50%), and 13 of 17 go the right way. This missed our marks.", "The crystals' ionisation energies in HSE06, one-shot or self-consistent, against 9 from photoemission on oxides and GaN: 7% off on average (our mark is 10%), and 3 are too large in size; the changes between them are 71% off (mark 50%), and 24 of 27 go the right way. This missed our marks.", "A search with twice the effort, from another seed, found a lower form, by over 0.02 J/m², in 3 of 34 films with an ending or moved ions that keep their phase. The largest gain was 0.09 J/m², or 8% of their mean surface energy.", "The records give the forms so found, but a film with no such start may have missed as much.", "With hydrogen on the faces, the levels depend on which of several nearly tied arrangements is lowest. In 33 of our first 94 watered films with several forms, those within 0.1 eV of each other differed by over 0.5 eV in the vacuum's step, and by up to 1.9 eV, or 30% of an ionisation energy.", "In PBEsol, Quantum ESPRESSO's energies for each area differ from VASP's by 1.1% on average, in 82 of our bare films.", "On average over the 27 of our bare Al2O3 films that had both, one-shot HSE06 differs from self-consistent HSE06 by 0.2% in the energy for each area, +0.06 eV (+0.8%) in the ionisation energy and -0.01 eV (-0.2%) in the gap."], "doubts": ["It was cut through a plane of cations, which left at least one face grooved or stepped, with its outer plane only partly filled. Its layers here are equal groups of cations in order of their heights as cut, and one may span two planes."], "thickness_at_the_crystal's_density_nm": 1.65, "r²SCAN+rVV10_phase": "Of the 152 bonds that its middle has as cut, it has broken 0, and it has made 0 new. As vectors they lie 0.02 Å from the crystal's. The coordination there is 5.8. So it keeps its phase.", "energies": {"about": "The film's energy over that of its crystal and the gases, for the area of its two faces, so it's their mean. The cell takes up 4 H2O, as free molecules at 0 K.", "surface_energy_J_per_m2": {"r²SCAN+rVV10": 1.335, "r²SCAN": 1.163, "PBEsol": 1.114, "LDA": 1.123, "spread_as_percent_of_the_main_value": 17}, "the_compound's_usual_phase": "α (corundum, R-3c)", "the_film's_energy_over_that_phase's_crystal_and_the_gases_meV_per_cation": {"r²SCAN+rVV10": 213.8, "r²SCAN": 186.2, "PBEsol": 178.3, "LDA": 179.8}, "coverage": "3.25 × (H2O taken up) per nm²", "energy_of_the_change_from_the_bare_film_eV": {"for": "each (H2O taken up)", "r²SCAN+rVV10": -2.544, "r²SCAN": -2.378, "PBEsol": -2.271, "LDA": -2.833, "methods_agree_on_the_sign": "yes"}}, "r²SCAN+rVV10_stress": {"about": "The film's stress beyond its crystal's, as the mean of its two faces. It's positive where a face would shrink, and x is along the cell's first axis.", "surface_stress_N_per_m": {"xx": -0.13, "yy": -3.77, "xy": -0.04}}, "levels_eV": {"the_top's_vacuum_over_the_bottom's": {"r²SCAN+rVV10": 0.0, "r²SCAN": 0.0, "PBEsol": 0.0, "LDA": 0.0}}, "r²SCAN+rVV10_structure": {"about": "Coordinations are Hoppe's effective ones, with their weighted bond lengths. An anion's charge is Bader's, with its hydrogens'. A face's anions are those down to 1.2 Å under its outer layer of cations.", "space_group_within_0.05_A": "P-1", "its_cut_leaves_two_like_faces": true, "the_crystal": {"coordination": 5.8, "bond_A": 1.899, "bader_charge_e": 2.52, "anions": ["6 O on 4 cations at 1.91 Å, -1.68 e"]}, "layers_of_cations_from_the_top": {"coordination": [4.6, 5.4, 5.6, 5.8, 5.8, 5.8, 5.8, 5.8, 5.8, 5.6, 5.4, 4.6], "bond_A": [1.815, 1.884, 1.884, 1.899, 1.9, 1.897, 1.897, 1.9, 1.899, 1.884, 1.884, 1.815], "bader_charge_e": [2.49, 2.51, 2.52, 2.52, 2.52, 2.52, 2.52, 2.52, 2.52, 2.52, 2.51, 2.49]}, "each_face's_anions_and_any_foreign_ones_inside": {"top": ["1 O on 2 cations at 1.75 Å, -1.61 e", "4 O on 3 cations at 1.80 Å, -1.66 e", "2 O on 4 cations at 1.93 Å, -1.68 e", "3 OH on 2 cations at 1.88 Å, -0.85 e", "1 OH on 3 cations at 2.03 Å, -0.85 e"], "bottom": ["1 O on 2 cations at 1.75 Å, -1.61 e", "4 O on 3 cations at 1.80 Å, -1.66 e", "2 O on 4 cations at 1.93 Å, -1.68 e", "3 OH on 2 cations at 1.88 Å, -0.85 e", "1 OH on 3 cations at 2.03 Å, -0.85 e"]}, "cell_A": [[4.75, 0.0, 0.0], [0.0, 12.963, 0.0], [0.0, 0.0, 32.2]], "fractional_positions": {"H": "0.1042 0.3569 0.7827; 0.0202 0.7879 0.7651; 0.3116 0.0580 0.7548; 0.4001 0.5747 0.7364; 0.6001 0.7587 0.2636; 0.6884 0.2755 0.2452; 0.9800 0.5456 0.2349; 0.8960 0.9767 0.2173", "O": "0.2268 0.3934 0.7637; 0.7773 0.8804 0.7612; 0.1732 0.7382 0.7564; 0.1093 0.0664 0.7542; 0.8369 0.2597 0.7525; 0.6755 0.4223 0.7161; 0.6656 0.7215 0.7145; 0.3082 0.9126 0.7139; 0.3053 0.2463 0.7120; 0.2995 0.5737 0.7105; 0.6755 0.0758 0.7090; 0.8421 0.2506 0.6739; 0.1896 0.0839 0.6708; 0.1714 0.7424 0.6701; 0.8079 0.5815 0.6698; 0.8345 0.9197 0.6692; 0.1649 0.4140 0.6674; 0.3548 0.5791 0.6307; 0.6479 0.0843 0.6303; 0.3007 0.9181 0.6279; 0.6999 0.4151 0.6279; 0.3461 0.2494 0.6242; 0.6608 0.7509 0.6238; 0.8441 0.9176 0.5894; 0.1549 0.4163 0.5886; 0.1970 0.7504 0.5854; 0.8058 0.2500 0.5849; 0.1498 0.0838 0.5816; 0.8492 0.5832 0.5816; 0.3463 0.2501 0.5459; 0.6547 0.7501 0.5459; 0.3071 0.5831 0.5423; 0.6924 0.0834 0.5423; 0.3463 0.9168 0.5393; 0.6538 0.4167 0.5391; 0.1528 0.0833 0.5035; 0.8468 0.5833 0.5035; 0.8058 0.9167 0.5002; 0.1943 0.4168 0.4998; 0.1534 0.7502 0.4965; 0.8473 0.2502 0.4965; 0.3463 0.9168 0.4609; 0.6539 0.4166 0.4607; 0.3077 0.2500 0.4577; 0.6930 0.7503 0.4577; 0.3454 0.5834 0.4541; 0.6538 0.0833 0.4541; 0.1510 0.7503 0.4184; 0.8503 0.2497 0.4184; 0.1943 0.0834 0.4151; 0.8031 0.5830 0.4146; 0.8452 0.9171 0.4113; 0.1559 0.4158 0.4106; 0.3393 0.5826 0.3762; 0.6540 0.0841 0.3758; 0.3002 0.9184 0.3721; 0.6994 0.4154 0.3721; 0.3522 0.2491 0.3697; 0.6453 0.7544 0.3693; 0.8352 0.9194 0.3326; 0.1655 0.4138 0.3308; 0.1923 0.7520 0.3301; 0.8288 0.5911 0.3299; 0.8105 0.2496 0.3291; 0.1580 0.0828 0.3261; 0.3245 0.2576 0.2910; 0.7006 0.7598 0.2895; 0.6947 0.0872 0.2880; 0.6918 0.4209 0.2861; 0.3345 0.6120 0.2855; 0.3246 0.9112 0.2839; 0.1632 0.0738 0.2475; 0.8908 0.2671 0.2458; 0.8270 0.5953 0.2436; 0.2228 0.4531 0.2388; 0.7734 0.9401 0.2363", "Al": "0.5200 0.3217 0.7445; 0.4827 0.8170 0.7417; 0.9512 0.9572 0.7242; 0.9841 0.1577 0.7161; 0.0040 0.3537 0.7123; 0.0080 0.6691 0.7088; 0.4836 0.9810 0.6720; 0.5106 0.4800 0.6709; 0.5009 0.1792 0.6690; 0.5067 0.6809 0.6663; 0.0047 0.8175 0.6305; 0.9920 0.0199 0.6279; 0.0007 0.3133 0.6274; 0.0033 0.5176 0.6273; 0.4988 0.8525 0.5857; 0.5017 0.3515 0.5851; 0.4970 0.1480 0.5845; 0.5021 0.6485 0.5840; 0.9988 0.9812 0.5430; 0.0024 0.6864 0.5428; 0.9991 0.1850 0.5424; 0.0007 0.4817 0.5423; 0.4995 0.8151 0.5003; 0.4992 0.0184 0.5000; 0.5010 0.3150 0.5000; 0.5006 0.5184 0.4997; 0.9995 0.8518 0.4577; 0.0011 0.1484 0.4576; 0.9977 0.6471 0.4572; 0.0014 0.3522 0.4570; 0.4980 0.6849 0.4160; 0.5031 0.1854 0.4155; 0.4984 0.9820 0.4149; 0.5013 0.4810 0.4143; 0.9968 0.8159 0.3727; 0.9994 0.0201 0.3726; 0.0080 0.3136 0.3721; 0.9955 0.5160 0.3694; 0.4936 0.6525 0.3337; 0.4992 0.1543 0.3310; 0.4895 0.8534 0.3291; 0.5164 0.3525 0.3280; 0.9922 0.6644 0.2912; 0.9961 0.9798 0.2877; 0.0159 0.1757 0.2839; 0.0488 0.3763 0.2758; 0.5175 0.5165 0.2582; 0.4801 0.0117 0.2555"}}, "notes_on_the_results": {"doubts": ["The bare film that its change counts from lies on another cut of the crystal, so that change includes rearranging the film from one cut to the other."]}, "run_times": ["a crystal's r²SCAN+rVV10 relaxation in VASP, with steps from PET-MAD (10 atoms): 409 s on 8 vCPUs (AMD EPYC).", "a search of the faces with the learned potential PET-MAD, 10 runs (120 to 132 atoms): 308 to 1,105 s each on 16 vCPUs (AMD EPYC, Intel Xeon).", "a film's r²SCAN+rVV10 relaxation in VASP, with steps from PET-MAD, 12 runs (120 to 132 atoms): 899 to 1,656 s each on 32 vCPUs (AMD EPYC, Intel Xeon).", "relaxations with the learned potential PET-MAD, 6 runs (120 to 132 atoms): 42 to 69 s each on 8 vCPUs (AMD EPYC, Intel Xeon).", "a film's single points in VASP, in r²SCAN+rVV10, r²SCAN, PBEsol and the LDA, with Bader's charges by critic2, 2 runs (120 to 132 atoms): 1,621 to 1,657 s each on 32 vCPUs (AMD EPYC).", "a crystal's single points in VASP, in r²SCAN+rVV10, r²SCAN, PBEsol and the LDA, with Bader's charges by critic2, 2 runs (10 atoms): 185 to 321 s each on 8 vCPUs (AMD EPYC).", "a molecule's r²SCAN+rVV10 relaxation in VASP, and its single points in the other functionals (3 atoms): 457 s on 16 vCPUs (AMD EPYC).", "a crystal's one-shot HSE06 single point in VASP, after one in r²SCAN+rVV10 (10 atoms): 212 s on 8 vCPUs (AMD EPYC).", "a crystal's one-shot HSE06 single point in VASP, after one in r²SCAN+rVV10 (10 atoms): 375 s on 16 vCPUs (AMD EPYC)."]}